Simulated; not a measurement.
{"formula": "Fr2KYbI6", "space_group": "Fm-3m", "property": "magnetic ground state among collinear orders", "method": {"name": "r²SCAN+rVV10", "program": "dft", "known_error": "On compounds of Ce, Yb and the actinides in our tests, it told rightly whether a magnet has a net moment or is an antiferromagnet in 29 of 41, and gave moments to 30 of 43 that have no magnetic order."}, "notes": ["The moments are spins alone, and a site's is that within a sphere whose radius is about 0.4 of its atom's shortest bond.", "The values with spin–orbit coupling rest on a further run, with no atom moved and the spins started along c. All the others leave it out.", "Nearly all the compounds of Fr from which the hull is built are copies of like elements' compounds, so a missing competing phase is likelier than usual.", "r²SCAN binds trivalent Yb too weakly, by about 0.6 eV for each Yb atom beyond its usual error, and divalent YbCl₂ by 0.4, in our tests against measurement. It also puts Yb's filled 4f levels too high, which narrows the gap of a compound of divalent Yb or closes it.", "Beside the open 4f shell of trivalent Ce, Eu or Yb, the gap in r²SCAN+rVV10 usually opens at the 4f levels, and was 4 to 8 times too narrow in our tests on five oxides."], "caution": "Some of these results are doubtful; see the notes after them.", "values": {"magnetic_order": "antiferromagnetic", "kind_of_order_is_decided_in_this_method": false, "net_moment_μB_per_formula_unit": 0.0, "site_moments_μB": {"Yb": [0.7, -0.7]}, "with_spin_orbit": {"sizes_of_spin_moments_μB": {"Yb": 0.61}}, "without_it_on_the_same_k_points": {"sizes_of_spin_moments_μB": {"Yb": 0.7}}, "list_of_orders": [{"order": "the ground state's order (spins opposed in all of the Yb–Yb pairs at 8.75 Å)", "energy_meV_per_magnetic_atom": -1.8}, {"order": "spins opposed in 1/3 of the Yb–Yb pairs at 8.75 Å", "energy_meV_per_magnetic_atom": -0.1}, {"order": "parallel spins", "energy_meV_per_magnetic_atom": 0}]}, "structure": {"cell": {"a": 12.474}, "sites": [["Fr", "8c", 0.25, 0.25, 0.25], ["K", "4a", 0, 0, 0], ["Yb", "4b", 0.5, 0.5, 0.5], ["I", "24e", 0.2618, 0, 0]], "relaxed_in": "r²SCAN+rVV10", "starting_structure": "a guess, made by putting other elements into another crystal's structure, with its cell estimated from like compounds, by learned potentials and a fit to DFT's volumes"}, "ground_state": {"method": "r²SCAN+rVV10", "program": "dft", "energy_above_hull_meV_per_atom": 35}, "notes_on_the_results": {"notes": ["By their coarse meshes of k-points, the list's energies can be several meV off.", "The magnetic order is undecided, since the lowest states are too close to rank with confidence. One of them has a net moment of 1.0 μB per formula unit, and the values are for another. Spins are opposed in half of the Yb–Yb pairs at 8.82 Å and in all at 12.47 Å. The spins form alternating (111) layers, 7.2 Å apart. With its spins parallel, the net moment is 0.99 μB per formula unit, which counts the spin outside the spheres too. The spins lie 8.8 Å or more apart and hardly couple, so they would be paramagnetic at all but the lowest temperatures.", "This is the lowest state found from 11 collinear starts. The list's distances and energies, per Yb, are from rougher runs with fewer k-points, on one structure close to the final one. With the two compared states relaxed and with the full k-points, this state lies 1.8 meV per Yb below parallel spins.", "The starting structure's symmetry leaves electrons in a partly filled degenerate level, so strains that split it were tried too, and led to this state. Parallel spins weren't found with the same distortion, so the small difference between the two may hold more than a coupling of the spins.", "Spin–orbit coupling, which the search of orders leaves out, splits an f shell's levels by itself, so the real crystal may gain nothing by distorting.", "A distortion to a lower symmetry strains the crystal by up to 1.6% and shifts atoms by up to 0.01 Å, which is averaged out in the structure that is given."]}}